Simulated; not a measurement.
{"formula": "Fe3NiRh12", "space_group": "P4/mmm", "property": "plasma frequency and Fermi velocity", "method": {"name": "r²SCAN", "program": "The DFT code and BoltzTraP2 26.3.1", "known_error": "In our tests on 28 metals, its plasma frequencies missed the measured ones by 13% in the median and were mostly too high, most of all in the magnets Fe and FeSn, at 1.7 and 2.6 times the measured."}, "notes": ["BoltzTraP2 interpolated the bands from 1620 irreducible k-points. The sums over the Fermi surface are at 300 K, without spin–orbit coupling. The plasma frequency is Drude's, unscreened. All electrons are taken to have one mean free path λ, which isn't calculated. Correlations that make electrons heavier are left out.", "These are the figures of the magnetic order that is given, and can change much with that order.", "The remaining notes are on the crystal's structure and ground state.", "r²SCAN puts the magnetic metals Cr, Fe and Co too low in energy beside many of their compounds, so one that has been made can seem unstable, most of all where that element is among its competing phases.", "r²SCAN can give a metal moments that are too large, or that the real one lacks, and can choose the wrong order."], "caution": "The crystal's structure or ground state is in some doubt; see the notes after the results.", "values": {"plasma_frequency_eV": 4.27, "rms_fermi_velocity_1e5_m_per_s": 3.22, "resistivity_times_mean_free_path_1e-16_ohm_m2": 9.67, "lowest_plasma_frequency_eV": 3.59, "highest_plasma_frequency_eV": 4.57, "resistivity_times_mean_free_path_along_best_axis_1e-16_ohm_m2": 8.57, "resistivity_times_mean_free_path_along_worst_axis_1e-16_ohm_m2": 13.0, "spin_polarisation_of_current_percent": 12}, "structure": {"cell": {"a": 3.773, "c": 15.048}, "sites": [["Fe", "1a", 0, 0, 0], ["Fe", "2g", 0, 0, 0.2505], ["Ni", "1b", 0, 0, 0.5], ["Rh", "1c", 0.5, 0.5, 0], ["Rh", "1d", 0.5, 0.5, 0.5], ["Rh", "2h", 0.5, 0.5, 0.2505], ["Rh", "4i", 0, 0.5, 0.1254], ["Rh", "4i", 0, 0.5, 0.3766]], "relaxed_in": "r²SCAN", "starting_structure": "a calculated one from the Alexandria database"}, "ground_state": {"method": "r²SCAN", "program": "dft", "energy_above_hull_meV_per_atom": 27, "magnetic_order": "ferrimagnetic", "kind_of_order_is_decided_in_this_method": false}, "notes_on_the_results": {"notes": ["The plasma frequency is 4.57 eV in the ab plane and 3.59 along c, with a root mean square of 4.27.", "The resistivity times λ is 8.57 × 10⁻¹⁶ Ω m² in the ab plane and 13.0 along c, with a harmonic mean of 9.67.", "The mean plasma frequency is 3.20 eV for the majority spin and 2.83 eV for the minority spin, which add in squares. In these sums the two spins have 0.39 and 0.51 states per eV and atom, with root-mean-square velocities of 3.65 and 2.84 × 10⁵ m/s. With one relaxation time, the current's spin polarisation is 12%, in favour of the majority spin.", "The remaining notes are on the crystal's structure and ground state.", "The magnetic order is undecided, since the lowest states are too close to rank with confidence."]}, "run_times": {"this_property": ["r²SCAN single point with band energies, 20 runs (16 atoms, 972 k-points, spin-polarised): from 51 s (bands at 45 k-points) to 3.7 min (bands at 160 k-points) on 16 vCPUs (Intel Xeon), summing to 36 min.", "BoltzTraP2, band interpolation and Boltzmann transport, 5 runs (16 atoms): from 7 s (39 bands, 45 irreducible k-points) to 48 s (39 bands, 1,620 irreducible k-points) on 4 vCPUs (AMD EPYC), summing to 89 s.", "Together these used 9.7 vCPU-hours."]}}